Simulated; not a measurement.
{"formula": "Ca5Pt2Sn", "space_group": "I4/mcm", "property": "Mössbauer parameters", "of": {"nucleus": "119Sn"}, "method": {"name": "r²SCAN", "program": "dft", "known_error": "In our tests its isomer shifts missed 27 measured ones by 0.12 mm/s on average, and its splittings were typically a quarter off, and too large for tin(II)."}, "notes": ["The parameters are for atoms at rest. Velocities are for the γ ray of 23.87 keV. The splitting has the sign of eQVzz, for the excited level's tabulated quadrupole moment Q of −132 mb (Stone, IAEA, INDC(NDS)-0833, 2021).", "The isomer shift is against CaSnO₃ or SnO₂, from the density at the nucleus by a straight line that is fitted to the measured shifts of 27 sites. How well it ranks similar crystals hasn't been tested.", "Spin–orbit coupling is left out, which can move the gradients at and beside Pt and Sn. In our tests it moved some heavy elements' by next to nothing, and Bi's in Bi₂Se₃ by over half."], "structure": {"cell": {"a": 7.814, "c": 14.474}, "sites": [["Ca", "4c", 0, 0, 0], ["Ca", "16l", 0.1718, 0.6718, 0.1336], ["Pt", "8h", 0.3757, 0.8757, 0], ["Sn", "4a", 0, 0, 0.25]], "relaxed_in": "r²SCAN", "starting_structure": "a calculated one from the Alexandria database"}, "values": {"sites": {"Sn": {"isomer_shift_mm_per_s": 1.92, "quadrupole_splitting_mm_per_s": -0.12, "Vzz_1e21_V_per_m2": 1.39, "asymmetry": 0, "Vzz_axis": "along c (towards a neighbouring Ca)"}}}, "ground_state": {"method": "r²SCAN", "program": "dft", "energy_above_hull_meV_per_atom": 0, "magnetic_order": "none"}, "notes_on_the_results": {"notes": ["By Löwdin's projections, Sn's valence shell holds 1.49 s and 3.63 p electrons, of which the p orbital along the axis of Vzz holds 1.18 electrons, and the two across it 1.22 each on average. These counts move charge from anions to cations, so they compare only between sites with like neighbours, and to about 0.03 electron. In our tests an imbalance of under 0.2 electron followed the gradient poorly. In a few test crystals an s electron was worth about +3.6 mm/s of shift, and a p electron −0.4."]}, "run_times": {"this_property": ["r²SCAN single point with electric field gradients (16 atoms, 432 k-points): 19 s on 16 vCPUs (AMD EPYC).", "r²SCAN single point with electric field gradients (16 atoms, 200 k-points): 30 s on 4 vCPUs (AMD EPYC).", "r²SCAN single point (16 atoms, 200 k-points): 47 s on 4 vCPUs (AMD EPYC).", "Together these used 10 vCPU-minutes."]}}